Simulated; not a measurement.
{"material": "amorphous As₂₇Se₇₃", "family": "selector and phase-change alloys", "design": {"base": "Se", "second": "As", "second_percent": 27, "third": null, "third_percent": 0, "fourth": null, "fourth_percent": 0}, "nominal_atomic_percent": {"As": 27.0, "Se": 73.0}, "method": "One cell of this glass, which learned potentials quenched from the melt and DFT then relaxed. One cell's values scatter about the glass's. The melts were cooled under a load, which was chosen to bring six trial glasses near their measured densities. So fast a quench leaves more disorder than a real glass has, and the composition may really crystallise or unmix. VASP then calculated the cells in r²SCAN+rVV10 at one k-point, without spin. A cell counts as relaxed if no force is over 0.15 eV/Å. A learned potential proposes how the ions follow a strain or a field, and directions in which it slides are pinned. That can leave one cell's modulus a fifth too high. The moduli are Voigt's averages, an upper bound. Neighbours are counted within 0.4 Å of the sum of their covalent radii but not across four-membered rings, and their means are over the atoms. The mean bond length averages each kind of bond's median. The formation energy is from the elements' crystals and molecules, whose runs had their own cutoff and k-meshes, with no correction. The electrons' responses are plain r²SCAN's. The spectrum is of independent electrons on a finer mesh, with the empty bands raised by HSE06's shift. Tauc's line is fitted where α is 100,000 to 400,000 per cm. The index is at 1550 nm, from that spectrum alone. The index leaves out the defects' absorption, below the Tauc gap or under 0.25 eV in r²SCAN. A nearly gapless cell's index can be a fifth from the others'.", "check_against_measurements": {"summary": "Against measurements on chalcogenide films and glasses, this method's mean error, and its root-mean-square error in a change, were: density 3% low and 4% (32 cases, and 1 with no value); Young's modulus 14% low and 20% (32 cases); index 7% high and 11% (18 cases); dielectric constant κ 4% high and 24% (8 cases, and 2 with no value); Tauc gap 22% low and 29% (27 cases). Over amorphous materials of all sorts, they were 1% high and 2% for 50 bond lengths, and 1% high and 13% for 53 coordination numbers. Between like materials the Tauc gap did no better than predicting no change. There were too few cases to judge dielectric constant κ. No formation energy or thermal conductivity was compared.", "properties": {"density": {"bar": "met", "least_change_taken_as_resolved": "10%"}, "Young's modulus": {"bar": "missed, with an error in a change of 20%, against a bar of 13% and 44% for predicting no change", "least_change_taken_as_resolved": "22%"}, "refractive index": {"bar": "missed, with an error in a change of 11%, against a bar of 3.5% and 22% for predicting no change", "least_change_taken_as_resolved": "13%"}, "mean bond length": {"bar": "missed, with an error in a change of 2.7% among films, against a bar of 2% and 22% for predicting no change", "least_change_taken_as_resolved": "4%"}, "mean coordination number": {"bar": "missed, with an error in a change of 13% (15% among films), against a bar of 10% and 69% for predicting no change", "least_change_taken_as_resolved": "17%"}}, "failed": {"Tauc gap, between like materials": "an error in a change of 29%, against a bar of 9% and 24% for predicting no change"}}, "atoms_in_the_cell": {"As": 28, "Se": 75}, "density_g_per_cm3": 4.444, "youngs_modulus_gpa": 16.747, "mean_coordination": 2.272, "mean_bond_length_angstrom": 2.41, "formation_energy_ev_per_atom": 0.004, "refractive_index": 2.819, "tauc_gap_ev": 1.594, "bulk_modulus_gpa": 12.378, "shear_modulus_gpa": 6.57, "hse06_gap_between_levels_at_gamma_ev": 0.409, "failures": ["It gave no response to a field. Its gap in r²SCAN is under 0.25 eV, which is too narrow for a finite field."], "structure_from_the_learned_potential": {"cubic_cell_side_angstrom": 14.451, "positions_angstrom": {"As": [[8.605, 3.656, 1.295], [10.88, 3.772, 5.727], [12.189, 0.748, 12.726], [12.076, 10.603, 7.774], [2.417, 6.288, 9.102], [3.542, 8.822, 5.781], [6.808, 9.423, 12.662], [8.322, 9.506, 7.955], [0.938, 11.766, 13.122], [3.73, 12.778, 2.936], [3.669, 5.805, 2.618], [7.456, 12.479, 9.745], [14.285, 8.975, 10.152], [1.016, 11.035, 6.691], [12.567, 7.095, 12.592], [1.29, 0.821, 12.342], [7.178, 5.142, 4.001], [2.043, 9.02, 1.112], [13.872, 2.057, 2.332], [11.259, 4.173, 13.288], [5.517, 2.906, 10.954], [7.891, 9.291, 1.802], [8.712, 11.101, 4.643], [8.626, 1.818, 10.432], [9.731, 12.428, 13.357], [11.978, 13.372, 1.782], [6.581, 0.525, 2.948], [5.533, 7.983, 9.002]], "Se": [[2.212, 10.465, 4.551], [0.875, 5.186, 1.09], [7.27, 2.159, 6.078], [8.062, 5.88, 0.548], [2.666, 1.491, 3.094], [6.991, 12.516, 7.366], [9.237, 2.918, 13.499], [2.454, 14.2, 8.903], [4.196, 10.051, 0.864], [10.322, 6.099, 5.572], [11.463, 7.727, 0.23], [14.293, 3.236, 0.269], [13.853, 6.243, 2.595], [1.585, 8.276, 13.308], [13.264, 8.267, 1.601], [12.812, 11.704, 3.365], [13.641, 7.436, 8.308], [1.94, 13.883, 4.144], [2.45, 1.582, 10.352], [9.95, 9.5, 6.19], [5.918, 4.555, 12.737], [12.12, 2.828, 11.478], [13.335, 13.119, 5.143], [10.847, 3.712, 8.126], [11.404, 1.966, 2.399], [10.516, 6.023, 11.913], [12.27, 9.178, 11.434], [5.597, 6.891, 3.549], [8.97, 0.566, 8.325], [6.708, 0.85, 11.497], [8.484, 1.014, 4.393], [1.177, 5.261, 10.858], [9.211, 10.775, 9.799], [14.044, 11.196, 9.3], [5.668, 3.447, 4.94], [3.909, 4.247, 13.912], [5.361, 11.411, 10.215], [13.858, 14.198, 11.315], [2.408, 10.134, 12.154], [13.555, 9.622, 6.139], [5.462, 13.537, 4.466], [8.889, 14.239, 0.263], [0.087, 3.731, 7.131], [1.122, 11.234, 1.077], [13.472, 5.662, 9.869], [11.18, 1.397, 8.171], [9.909, 10.3, 2.689], [14.102, 14.419, 1.17], [3.651, 0.23, 1.356], [2.694, 13.333, 12.672], [13.214, 4.463, 5.348], [10.766, 4.234, 2.231], [9.12, 7.371, 8.804], [3.946, 4.538, 8.437], [4.896, 11.426, 7.586], [8.033, 5.981, 6.102], [11.683, 12.803, 6.803], [2.632, 5.115, 4.692], [6.785, 9.853, 4.334], [6.248, 11.716, 12.673], [4.529, 3.695, 1.69], [5.044, 6.267, 7.287], [1.858, 7.35, 4.775], [8.872, 9.312, 13.866], [7.282, 3.642, 9.522], [7.335, 7.045, 10.288], [8.893, 7.143, 2.372], [3.942, 7.335, 10.668], [1.275, 1.893, 6.24], [11.96, 11.897, 14.37], [10.463, 13.925, 11.575], [5.468, 8.285, 0.022], [0.528, 0.178, 7.653], [7.627, 13.068, 1.913], [2.47, 9.489, 7.876]]}}, "structure_relaxed_by_dft": {"cubic_cell_side_angstrom": 14.417, "positions_angstrom": {"As": [[8.594, 3.508, 1.321], [10.892, 3.815, 5.985], [12.046, 0.679, 12.785], [12.061, 10.496, 7.582], [2.471, 6.157, 9.062], [3.524, 8.685, 5.794], [6.595, 9.331, 12.683], [8.351, 9.528, 7.796], [1.104, 11.669, 12.915], [3.69, 12.856, 2.95], [3.613, 5.73, 2.628], [7.497, 12.454, 9.646], [14.194, 9.036, 10.12], [1.073, 11.013, 6.588], [12.412, 7.176, 12.486], [1.191, 0.85, 12.355], [7.155, 4.998, 4.016], [1.912, 9.067, 1.148], [13.861, 1.922, 2.53], [11.176, 4.264, 13.263], [5.563, 2.902, 10.9], [7.939, 9.168, 1.816], [8.776, 11.176, 4.483], [8.702, 1.83, 10.402], [9.606, 12.39, 13.398], [11.917, 13.328, 1.745], [6.594, 0.512, 3.041], [5.516, 7.92, 8.852]], "Se": [[2.353, 10.399, 4.52], [0.662, 5.222, 1.331], [7.311, 2.171, 6.175], [8.198, 5.778, 0.546], [2.577, 1.592, 2.912], [7.067, 12.68, 7.258], [9.263, 2.842, 13.485], [2.429, 14.337, 8.932], [4.189, 9.936, 1.079], [10.29, 6.121, 5.7], [11.301, 7.809, 0.148], [13.967, 3.308, 0.572], [13.607, 6.487, 2.667], [1.607, 8.281, 13.279], [13.155, 8.423, 1.441], [12.826, 11.671, 3.291], [13.665, 7.443, 8.285], [1.813, 13.955, 4.011], [2.252, 1.761, 10.361], [9.909, 9.439, 5.955], [5.939, 4.526, 12.717], [12.223, 2.793, 11.623], [13.21, 13.133, 5.091], [10.951, 3.677, 8.377], [11.404, 1.932, 3.047], [10.457, 5.962, 11.705], [12.092, 9.213, 11.27], [5.613, 6.78, 3.454], [9.081, 0.568, 8.282], [6.789, 0.838, 11.447], [8.484, 0.877, 4.543], [1.201, 5.391, 10.931], [9.354, 10.87, 9.53], [13.983, 11.208, 9.126], [5.651, 3.308, 4.965], [3.87, 4.343, 13.798], [5.449, 11.185, 9.91], [13.74, 14.106, 11.392], [2.675, 10.022, 12.159], [13.598, 9.62, 5.933], [5.291, 13.676, 4.592], [8.891, 14.172, 0.449], [0.146, 3.751, 7.202], [1.171, 11.319, 0.972], [13.499, 5.66, 9.816], [11.323, 1.354, 8.248], [9.965, 10.269, 2.572], [13.982, 0.002, 1.063], [3.751, 0.28, 1.324], [2.706, 13.378, 12.463], [13.2, 4.649, 5.554], [10.717, 4.063, 2.357], [9.125, 7.418, 8.723], [4.004, 4.377, 8.449], [5.038, 11.446, 7.413], [7.96, 5.951, 6.109], [11.519, 12.72, 6.679], [2.677, 4.977, 4.738], [6.801, 9.943, 4.057], [6.186, 11.614, 12.602], [4.414, 3.652, 1.601], [4.993, 6.117, 7.224], [1.789, 7.131, 4.962], [8.743, 9.036, 13.571], [7.362, 3.684, 9.529], [7.343, 7.192, 10.241], [8.953, 7.035, 2.409], [3.98, 7.312, 10.574], [1.219, 1.9, 6.142], [11.905, 11.89, 14.257], [10.306, 13.829, 11.564], [5.439, 8.206, 0.218], [0.534, 0.198, 7.604], [7.574, 12.941, 2.032], [2.483, 9.49, 7.86]]}}, "run_times": ["melt and quench on a learned NEP in LAMMPS, and an anneal on PET-MAD-S 1.6, 6 runs (97 to 103 atoms): 1,077 to 1,174 s each on 4 vCPUs (AMD EPYC).", "r²SCAN+rVV10 relaxation in VASP, 6 runs (97 to 103 atoms): 555 to 2,045 s each on 16 vCPUs (AMD EPYC).", "r²SCAN response to a field in VASP, 2 runs (97 atoms): 2,065 to 2,192 s each on 16 vCPUs (AMD EPYC).", "r²SCAN+rVV10 force constants in VASP, 2 runs (97 atoms): 544 to 686 s each on 16 vCPUs (AMD EPYC).", "r²SCAN+rVV10 elastic constants in VASP, 6 runs (97 to 103 atoms): 584 to 1,837 s each on 16 vCPUs (AMD EPYC, Intel Xeon).", "HSE06 levels in VASP, 4 runs (97 to 103 atoms): 159 to 267 s each on 16 vCPUs (AMD EPYC).", "r²SCAN optical spectrum in VASP, 4 runs (97 to 103 atoms): 513 to 1,028 s each on 16 vCPUs (AMD EPYC).", "r²SCAN response to a field in VASP, with no result, 2 runs: 96 to 119 s each on 16 vCPUs (AMD EPYC)."]}